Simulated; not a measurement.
{"formula": "Pb4(BO3)2(SO4)", "space_group": "P2_1/c", "property": "relaxed structure and ground state", "method": {"name": "PBE", "program": "dft", "in_general": "The crystal is relaxed with density functional theory in a plane-wave PAW code, using PBE, a GGA functional, with spin. DFT starts from a learned potential's guess (PET-MAD or PET-OMat) where that lies near the starting structure, and from the starting structure too where the guess goes far. A few collinear magnetic orders are tried wherever a moment survives, and the relaxation keeps the starting symmetry unless such an order lowers it. All this is at 0 K, for perfectly ordered crystals, without zero-point energy, spin–orbit coupling, a Hubbard U or long-range dispersion forces.", "caveats": ["Spin–orbit coupling, which is left out, may narrow this gap. In our tests on 186 insulators with lead, pooled over methods from PBE and r²SCAN to hybrids and G₀W₀, it took 0.3 eV off the gap in the median, and up to 1.4."]}, "values": {"volume_Å3_per_atom": 15.58, "density_g_per_cm3": 6.54, "formation_energy_eV_per_atom": -1.653, "band_gap_eV": 3.02, "least_direct_gap_eV": 3.06, "magnetic_order": "none"}, "structure": {"cell": {"a": 7.076, "b": 16.256, "c": 9.767, "beta": 109.43}, "sites": [["Pb", "4e", 0.0038, 0.1887, 0.4242], ["Pb", "4e", 0.1397, 0.062, 0.7878], ["Pb", "4e", 0.3487, 0.0663, 0.2041], ["Pb", "4e", 0.4603, 0.6674, 0.9154], ["B", "4e", 0.2091, 0.2443, 0.2303], ["B", "4e", 0.2663, 0.5026, 0.9992], ["S", "4e", 0.2852, 0.6287, 0.5089], ["O", "4e", 0.0683, 0.2029, 0.7524], ["O", "4e", 0.0909, 0.5926, 0.5072], ["O", "4e", 0.1838, 0.5118, 0.8489], ["O", "4e", 0.2309, 0.068, 0.5683], ["O", "4e", 0.2602, 0.2453, 0.1062], ["O", "4e", 0.2851, 0.1816, 0.3332], ["O", "4e", 0.2884, 0.7202, 0.5357], ["O", "4e", 0.3165, 0.6127, 0.367], ["O", "4e", 0.3879, 0.5653, 0.077], ["O", "4e", 0.4533, 0.5912, 0.6324]], "relaxed_in": "PBE", "starting_structure": "a measured one from the Crystallography Open Database", "before_relaxation": {"space_group": "P2_1/c", "cell": {"a": 6.936, "b": 15.878, "c": 9.605, "beta": 110.77}, "sites": [["Pb", "4e", 0.0065, 0.1779, 0.4249], ["Pb", "4e", 0.1447, 0.0603, 0.7964], ["Pb", "4e", 0.3497, 0.0714, 0.2047], ["Pb", "4e", 0.4379, 0.6756, 0.9053], ["B", "4e", 0.2041, 0.2479, 0.2257], ["B", "4e", 0.263, 0.5039, 0.9989], ["S", "4e", 0.2847, 0.6338, 0.512], ["O", "4e", 0.0576, 0.1973, 0.7388], ["O", "4e", 0.0853, 0.5986, 0.4966], ["O", "4e", 0.1791, 0.5066, 0.8438], ["O", "4e", 0.2309, 0.0648, 0.5754], ["O", "4e", 0.2607, 0.2471, 0.1042], ["O", "4e", 0.2796, 0.1848, 0.3329], ["O", "4e", 0.2956, 0.7232, 0.5596], ["O", "4e", 0.3177, 0.631, 0.369], ["O", "4e", 0.3844, 0.5701, 0.0724], ["O", "4e", 0.4489, 0.589, 0.6284]]}}, "measured": ["Measured at 294 K: a = 6.936 Å, b = 15.878 Å, c = 9.605 Å and β = 110.77° (Ruan et al., Journal of Solid State Chemistry, 2018; COD 1561146). The relaxed volume is 7.1% larger. In the measured cell, the relaxed fractional coordinates put every atom within 0.30 Å of its measured place."], "notes_on_the_results": {"notes": ["Relaxed Pb₄(BO₃)₂(SO₄): space group P2_1/c, 68 atoms in the primitive cell, 15.58 Å³ per atom, 6.54 g/cm³", "Neighbours: Pb1 has 5 O at 2.34 to 2.68 Å [1 more O at 3.09 Å]. Pb2 has 6 O (3 at 2.35 to 2.44 and 3 at 2.76 to 3.10 Å) [1 more O at 3.39 Å]. Pb3 has 5 O (3 at 2.32 to 2.46 and 2 at 2.79 to 2.82 Å) [2 more O at 3.06 to 3.14 Å]. Pb4 has 6 O (5 at 2.46 to 2.68 and 1 at 3.01 Å) [1 more O at 3.13 Å]. B1 and B2 have 3 O at 1.38 to 1.41 Å. S has 4 O (1 at 1.49, 1 at 1.50 and 2 at 1.51 Å). O1, O3, O5 and O9 have 1 B at 1.38 to 1.40 Å and 2 Pb at 2.32 to 2.58 Å. O2 and O8 have 1 S at 1.49 to 1.50 Å and 1 Pb at 2.79 to 3.02 Å (S–O–Pb 133 to 139°). O4 and O6 have 1 B at 1.39 to 1.41 Å and 3 Pb at 2.38 to 2.68 Å. O7 has 1 S at 1.51 Å and 2 Pb at 2.67 and 2.68 Å. O10 has 1 S at 1.51 Å and 3 Pb (1 at 2.76, 1 at 2.82 and 1 at 3.01 Å). The shortest Pb–B distance is 2.89 Å and Pb–Pb 3.61 Å.", "Formation energy: −1.653 eV per atom, from fcc Pb (space group Fm-3m), α-rhombohedral B (space group R-3m), orthorhombic S₈ (space group Fddd) and O₂ molecules.", "Magnetism: no moments survive from a start with parallel spins.", "Band gap (PBE): 3.02 eV, indirect, from the zone-boundary point k = (0, 0.5, 0.5) to Γ. The least direct gap is 3.06 eV, at Γ. Spin–orbit coupling, which is left out, may narrow this gap. In our tests on 186 insulators with lead, pooled over methods from PBE and r²SCAN to hybrids and G₀W₀, it took 0.3 eV off the gap in the median, and up to 1.4. Here k is in the reciprocal axes of the conventional cell."]}, "run_times": {"this_calculation": ["The learned potential PET-MAD, first guess at the structure, which DFT may not use (68 atoms): 17 s on 4 vCPUs (Intel Xeon).", "PBE single point (68 atoms, 12 k-points, spin-polarised): 27 s on 16 vCPUs (Intel Xeon).", "PBE relaxation, 2 runs (68 atoms): 44 s (40 k-points, 2 steps) and 78 s (12 k-points, 10 steps) on 16 vCPUs (Intel Xeon).", "PBE single point with band energies, 3 runs (68 atoms, 12 k-points): from 26 s (bands at 15 k-points) to 81 s (bands at 25 k-points) on 16 vCPUs (Intel Xeon), summing to 2.7 min.", "Together these used 85 vCPU-minutes."]}}